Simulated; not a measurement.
{"formula": "C16H14BaO8", "space_group": "C2/c", "property": "orbital make-up of the electronic states", "method": {"name": "r²SCAN+rVV10, with Löwdin's projections of the states", "program": "our DFT code", "known_error": "In our tests on 61 crystals, our DFT code and VASP agreed within 0.05 eV on a centre and 1 point on a share nine times in ten, but another choice of orbitals often changes a share by 10 to 60% of itself, and typically moves a centre by 0.1 eV, or by 0.3 for an early metal's d and 0.7 for a metal's p."}, "notes": ["Our DFT code projects the states on free atoms' orbitals, made orthogonal by Löwdin's method, and our own script averages over energy, so counts and shares are approximate.", "A shell's centre is the mean energy of the middle 80% of its filled states, over all its element's atoms, and its marks are the means around their 10% and 90% points. Its count includes its share of the bonds, so a formally empty shell has one too.", "What a shell has below the lowest energy that is counted, as in the 2s bands of N, O and F, is left out, so its count can be short.", "Energies are from the valence-band top, and states are counted down to −12 eV, or −17 for Ba 5p. A shell may have gaps between its marks, so its centre is a mean and needn't be a level. Weight in a distant band can pull a mark far out, and the centre too.", "The shares of the highest filled and the lowest empty state are means over any states that are degenerate with them. Those within 0.3 eV can differ, since a flatter band nearby can outweigh that state.", "The rest of the states lies in shells that aren't named, such as most elements' outer s, or in no orbital, as between the atoms. Most metals' empty p shells aren't projected on, so their neighbours' counts and shares take in part of that weight.", "The empty d shell of Ba is projected on for the shares, and not for the counts.", "The d shell of Ba is wide enough to take in part of the neighbours' states, so its weight in the filled states can be too high.", "These states are calculated without spin–orbit coupling, which would split Ba 5p.", "The remaining notes are on the crystal's structure and ground state.", "The gap in r²SCAN+rVV10 is typically 20 to 30% too narrow, by our tests."], "caution": "The crystal's structure or ground state is in some doubt; see the notes after the results.", "structure": {"cell": {"a": 17.111, "b": 11.574, "c": 8.37, "beta": 100.66}, "sites": [["Ba", "4e", 0, 0.0698, 0.25], ["H", "8f", 0.034, 0.3216, 0.0388], ["H", "8f", 0.0759, 0.4734, 0.5835], ["H", "8f", 0.0955, 0.1891, 0.569], ["H", "8f", 0.1352, 0.2354, 0.4264], ["H", "8f", 0.1953, 0.4024, 0.4863], ["H", "8f", 0.2423, 0.1533, 0.7901], ["H", "8f", 0.2291, 0.0351, 0.1622], ["C", "8f", 0.0858, 0.3538, -0.0046], ["C", "8f", 0.0991, 0.1568, 0.8812], ["C", "8f", 0.1091, 0.4686, 0.0192], ["C", "8f", 0.1276, 0.279, 0.9112], ["C", "8f", 0.1756, 0.5094, 0.9628], ["C", "8f", 0.1937, 0.3211, 0.8509], ["C", "8f", 0.2177, 0.4359, 0.8793], ["C", "8f", 0.2434, 0.2469, 0.7678], ["O", "8f", 0.0694, 0.1059, 0.9886], ["O", "8f", 0.0844, 0.2258, 0.4611], ["O", "8f", 0.1052, 0.1109, 0.7466], ["O", "8f", 0.2141, 0.2127, 0.3203]], "relaxed_in": "r²SCAN+rVV10", "starting_structure": "a measured one from the Crystallography Open Database"}, "values": {"filled_shells": {"Ba 5p": {"electrons_per_atom": 6.0, "centre_eV": -10.09, "lower_mark_eV": -10.4, "upper_mark_eV": -8.5}, "H 1s": {"electrons_per_atom": 0.6, "centre_eV": -5.58, "lower_mark_eV": -9.4, "upper_mark_eV": -2.1}, "C 2p": {"electrons_per_atom": 2.7, "centre_eV": -4.47, "lower_mark_eV": -9.3, "upper_mark_eV": -0.6}, "O 2p": {"electrons_per_atom": 4.8, "centre_eV": -2.91, "lower_mark_eV": -6.9, "upper_mark_eV": -0.4}}, "shares_within_0.3_eV_of_the_valence_band_top_percent": {"O 2p": 58, "C 2p": 35, "H 1s": 4, "Ba 5d": 1, "the rest": 2}, "shares_within_0.3_eV_of_the_conduction_band_bottom_percent": {"C 2p": 74, "O 2p": 22, "the rest": 3}, "shares_of_the_highest_filled_state_percent": {"O 2p": 66, "C 2p": 28, "H 1s": 4, "the rest": 2}, "shares_of_the_lowest_empty_state_percent": {"C 2p": 72, "O 2p": 24, "Ba 5d": 1, "the rest": 3}}, "ground_state": {"method": "r²SCAN+rVV10", "program": "our DFT code", "energy_above_hull_meV_per_atom": 186, "magnetic_order": "none"}, "notes_on_the_results": {"notes": ["The highest energy at which Ba 5p holds most of the states is −9.82 eV, and the next band begins 0.90 eV above that.", "The remaining notes are on the crystal's structure and ground state.", "Its volume ends 9% smaller and its cell's a ends 7% shorter than in the measured structure from which it began. The calculation leaves out thermal and zero-point expansion."]}, "run_times": {"this_property": ["Our DFT code, r²SCAN+rVV10 single point with density of states, 2 runs (78 atoms, 3×3×3 k-mesh, 252-point k-mesh for the density of states): 1.9 to 2.4 min each on 16 vCPUs (AMD EPYC).", "Of these, the runs added for the analysis of the shells (methods run: r²SCAN+rVV10) used 30 vCPU-minutes.", "Of these, the runs added for the analysis of the band edges (methods run: r²SCAN+rVV10) used 39 vCPU-minutes.", "A calculation may also rest on runs that weren't added for it."]}}